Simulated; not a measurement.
{"formula": "C14H12CoN8", "space_group": "P-1", "property": "Bader charges", "method": {"name": "r²SCAN+rVV10, with Bader's analysis of the density", "program": "our DFT code", "known_error": "In our tests on over 100 crystals, our DFT code's and VASP's mean charges of an element differed by 0.01 e in the median, and by about 0.3 e at most, in perchlorates, where our DFT code's match a calculation with all the electrons."}, "notes": ["Sites are numbered by element in the order of the structure's list, and are given only where an element's atoms differ by 0.05 e or more.", "A Bader charge is not an oxidation state: in a salt it's usually smaller, and in an alloy it also counts how the atoms share the space.", "Our own script averages the atoms' charges, and gives any maximum of the density on a bond between two like atoms of a non-metal or metalloid to those atoms.", "The remaining notes are on the crystal's structure and ground state.", "r²SCAN makes azides too stable beside N₂. So an azide can seem stable though the real one would release energy by giving off N₂.", "Without a U, the gap in r²SCAN+rVV10 of a compound with moments on an open d shell can be several times too narrow.", "r²SCAN+rVV10 can choose the wrong magnetic order, or give one to a crystal that really has none."], "caution": "The crystal's structure or ground state is in some doubt; see the notes after the results.", "values": {"mean_charges_e": {"Co": 1.29, "C": 0.14, "N": -0.51, "H": 0.07}, "charges_of_unlike_sites_e": {"C1": -0.02, "C2": -0.02, "C3": 0.57, "C4": -0.02, "C5": -0.03, "C6": 0.58, "C7": -0.01, "C8": 0.01, "C9": -0.01, "C10": 0.5, "C11": 0.01, "C12": 0.52, "C13": -0.02, "C14": -0.02, "N1": -0.39, "N2": -0.23, "N3": -0.47, "N4": -0.22, "N5": -0.11, "N6": -0.02, "N7": -1.34, "N8": -1.33, "H1": 0.03, "H2": 0.02, "H3": 0.05, "H4": 0.05, "H5": 0.05, "H6": 0.05, "H7": 0.09, "H8": 0.06, "H9": 0.12, "H10": 0.09, "H11": 0.1, "H12": 0.09}, "mean_basin_volumes_Å3": {"Co": 11.0, "C": 9.5, "N": 14.3, "H": 6.1}}, "structure": {"cell": {"a": 9.368, "b": 9.346, "c": 9.542, "alpha": 60.45, "beta": 67.83, "gamma": 75.65}, "sites": [["Co", "2i", 0.1088, 0.3297, 0.075], ["C", "2i", 0.1197, 0.4058, 0.376], ["C", "2i", 0.1493, 0.1728, 0.8078], ["C", "2i", 0.2755, 0.3653, 0.2765], ["C", "2i", 0.2826, 0.8037, 0.1215], ["C", "2i", 0.2898, 0.7573, 0.0041], ["C", "2i", 0.3006, 0.1815, 0.82], ["C", "2i", 0.4073, 0.3664, 0.3124], ["C", "2i", 0.4202, 0.8098, 0.1483], ["C", "2i", 0.4214, 0.8652, 0.2607], ["C", "2i", 0.4281, 0.2868, 0.0663], ["C", "2i", 0.4345, 0.7137, 0.9057], ["C", "2i", 0.4355, 0.2376, 0.944], ["C", "2i", 0.4399, 0.1305, 0.7242], ["C", "2i", 0.4487, 0.6723, 0.778], ["N", "2i", 0.0281, 0.1093, 0.224], ["N", "2i", 0.098, 0.9234, 0.677], ["N", "2i", 0.0933, 0.5344, 0.851], ["N", "2i", 0.177, 0.5528, 0.7121], ["N", "2i", 0.2179, 0.9634, 0.5797], ["N", "2i", 0.2565, 0.5663, 0.5814], ["N", "2i", 0.286, 0.328, 0.1544], ["N", "2i", 0.2994, 0.234, 0.9273], ["H", "2i", 0.0619, 0.5116, 0.2927], ["H", "2i", 0.0653, 0.2698, 0.8287], ["H", "2i", 0.0474, 0.3021, 0.4416], ["H", "2i", 0.1299, 0.4364, 0.4678], ["H", "2i", 0.1022, 0.055, 0.9058], ["H", "2i", 0.1633, 0.1796, 0.6862], ["H", "2i", 0.1733, 0.8424, 0.1932], ["H", "2i", 0.186, 0.7552, 0.9801], ["H", "2i", 0.3139, 0.9053, 0.3333], ["H", "2i", 0.3462, 0.6739, 0.7508], ["H", "2i", 0.3931, 0.3998, 0.411], ["H", "2i", 0.4351, 0.0867, 0.64]], "relaxed_in": "r²SCAN+rVV10", "starting_structure": "a measured one from the Crystallography Open Database"}, "ground_state": {"method": "r²SCAN+rVV10", "program": "our DFT code", "energy_above_hull_meV_per_atom": 241, "magnetic_order": "ferromagnetic", "kind_of_order_is_decided_in_this_method": false}, "notes_on_the_results": {"notes": ["The remaining notes are on the crystal's structure and ground state.", "Its volume ends 6% smaller than in the measured structure from which it began. The calculation leaves out thermal and zero-point expansion.", "The magnetic order is undecided, since the lowest states are too close to rank with confidence."]}, "run_times": {"this_property": ["Our DFT code, r²SCAN+rVV10 single point with Bader charges (70 atoms, 4×4×4 k-mesh, spin-polarised): 2.8 min on 16 vCPUs (AMD EPYC)."]}}